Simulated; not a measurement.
{"formula": "FeCo3Ga2", "space_group": "P4/mmm", "property": "orbital make-up of the electronic states", "method": {"name": "r²SCAN, with Löwdin's projections of the states", "program": "our DFT code", "known_error": "In our tests on 61 crystals, our DFT code and VASP agreed within 0.05 eV on a centre and 1 point on a share nine times in ten, but another choice of orbitals often changes a share by 10 to 60% of itself, and typically moves a centre by 0.1 eV, or by 0.3 for an early metal's d and 0.7 for a metal's p."}, "notes": ["Our DFT code projects the states on free atoms' orbitals, made orthogonal by Löwdin's method, and our own script averages over energy, so counts and shares are approximate.", "A shell's centre is the mean energy of the middle 80% of its filled states, over all its element's atoms, and its marks are the means around their 10% and 90% points. Its count includes its share of the bonds, so a formally empty shell has one too.", "Energies are from the Fermi level, and states are counted down to −12 eV, or −17 for Ga 4s and Ga 4p. A shell may have gaps between its marks, so its centre is a mean and needn't be a level. Weight in a distant band can pull a mark far out, and the centre too.", "Densities of states are of both spins, and are converged to about 5%, except beside narrow peaks and in dips. Those at the Fermi level are averaged over about 0.1 eV, so beside a steep edge they take in its tail.", "The rest of the states lies in shells that aren't named, such as most elements' outer s, or in no orbital, as between the atoms. Most metals' empty p shells aren't projected on, so their neighbours' counts and shares take in part of that weight.", "The remaining notes are on the crystal's structure and ground state.", "r²SCAN puts the magnetic metals Cr, Fe and Co too low in energy beside many of their compounds, so one that has been made can seem unstable, most of all where that element is among its competing phases.", "r²SCAN can give a metal moments that are too large, or that the real one lacks, and can choose the wrong order."], "caution": "The crystal's structure or ground state is in some doubt; see the notes after the results.", "values": {"filled_shells": {"Fe 3d": {"electrons_per_atom": 6.6, "centre_eV": -3.45, "lower_mark_eV": -5.3, "upper_mark_eV": -1.6}, "Co 3d": {"electrons_per_atom": 7.9, "centre_eV": -2.18, "lower_mark_eV": -4.3, "upper_mark_eV": -0.8}, "Ga 4s": {"electrons_per_atom": 1.1, "centre_eV": -7.77, "lower_mark_eV": -10.8, "upper_mark_eV": -4.1}, "Ga 4p": {"electrons_per_atom": 2.5, "centre_eV": -4.52, "lower_mark_eV": -8.9, "upper_mark_eV": -1.4}}, "states_at_the_fermi_level_per_eV_per_atom": 0.34, "mean_states_per_eV_per_atom_in_ranges_from_the_fermi_level": {"−1.5 to 0 eV": 1.05, "−0.3 to 0 eV": 0.34, "0 to 0.3 eV": 0.3, "0 to 1.5 eV": 0.67}, "shares_at_the_fermi_level_percent": {"Co 3d": 66, "Ga 4p": 13, "Fe 3d": 4, "Ga 4s": 2, "the rest": 14}, "states_at_the_fermi_level_per_eV_per_atom_of_its_element": {"Fe 3d": 0.089, "Co 3d": 0.44, "Ga 4s": 0.021, "Ga 4p": 0.14}}, "structure": {"cell": {"a": 2.873, "c": 8.456}, "sites": [["Fe", "1a", 0, 0, 0], ["Co", "1d", 0.5, 0.5, 0.5], ["Co", "2h", 0.5, 0.5, 0.1613], ["Ga", "2g", 0, 0, 0.3319]], "relaxed_in": "r²SCAN", "starting_structure": "a calculated one from the Alexandria database"}, "ground_state": {"method": "r²SCAN", "program": "our DFT code", "energy_above_hull_meV_per_atom": 25, "magnetic_order": "ferrimagnetic"}, "notes_on_the_results": {"notes": ["Within 1.5 eV of the Fermi level the density of states, per eV and atom and averaged over about 0.1 eV, is highest (1.88) at −1.15 eV. It stays above half of that from −2.88 to −0.63 eV, which reaches beyond those 1.5 eV. Within 1.5 eV of the Fermi level it is lowest (0.28) at +0.35 eV.", "The remaining notes are on the crystal's structure and ground state.", "Another structure of this formula, one built by analogy with a form of TiCo₃Ga₂, in space group P-3m1, lies 18 meV per atom below the crystal."]}, "run_times": {"this_property": ["Our DFT code, r²SCAN single point with density of states (6 atoms, 720 k-points, 4,232-point k-mesh for the density of states, spin-polarised): 28 s on 16 vCPUs (AMD EPYC)."]}}